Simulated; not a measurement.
{"formula": "Sr2CaO3", "space_group": "P-3m1", "property": "refractive index and optical absorption", "method": {"name": "r²SCAN by independent particles, moved to HSE06's gap, without excitons, local fields, phonons or spin–orbit coupling", "program": "dft", "known_error": "In our tests on 54 crystals with direct gaps over 1.2 eV, it missed the refractive index measured below the gap by 3% on average, while Abbe numbers were about a quarter too high, and absorption near the edge was often only half the measured."}, "notes": ["The onsets rest on HSE06's gap, which is too narrow in such oxides, and leave out excitons, which lower a real edge and so take back some of that error: little of it in MgO, and more than all of it in cubic Li₂O.", "The remaining notes are on the crystal's structure and ground state.", "The gap in r²SCAN is typically 20 to 30% too narrow, by our tests."], "values": {"refractive_index_at_long_wavelengths": 1.83, "electronic_permittivity": 3.33, "refractive_index_at_589_nm": 1.86, "birefringence_at_long_wavelengths": 0.0, "birefringence_at_589_nm": 0.0, "abbe_number": 38, "onset_of_direct_absorption_at_1_per_μm_eV": 5.07, "onset_above_band_gap_eV": 0.2, "onset_of_direct_absorption_at_10_per_μm_eV": 5.31, "direct_absorption_at_589_nm_per_μm": 0, "efficiency_of_an_ideal_solar_cell_0.5_μm_thick_by_direct_absorption_percent": 0.0}, "structure": {"cell": {"a": 3.561, "c": 8.745}, "sites": [["Sr", "2d", "1/3", "2/3", 0.327], ["Ca", "1a", 0, 0, 0], ["O", "1b", 0, 0, 0.5], ["O", "2d", "1/3", "2/3", 0.8459]], "relaxed_in": "r²SCAN", "starting_structure": "a calculated one from the Open Quantum Materials Database"}, "ground_state": {"method": "r²SCAN", "program": "dft", "energy_above_hull_meV_per_atom": 25, "magnetic_order": "none"}, "notes_on_the_results": {"notes": ["Every transition is moved up by 1.04 eV, which makes the least direct gap 5.07 eV, as in HSE06. The band gap in HSE06 is 4.87 eV, and without phonons nothing is absorbed between the two.", "The transition across r²SCAN's least direct gap, at M, is allowed: its Kane energy 2|p|²/m is 2.3 eV, as a mean over polarisations (2.3 across c and 2.4 along c). That is summed over the 2 transitions within about 0.03 eV of the lowest.", "The polarisations' onsets lie close together: their spread, from where one reaches 1 per μm to where all do, is 0.01 eV.", "Up to 12 eV, the mean ε₂, smoothed, has peaks of 3.9 at 9.8 eV and 5.2 at 10.8 eV."]}, "run_times": {"this_property": ["HSE06 single point with band energies (6 atoms, 81 k-points, bands at 1 k-point): 9 s on 16 vCPUs (Intel Xeon).", "r²SCAN single point with independent-particle optics, 2 runs (6 atoms, 243 k-points): 4 s (1 k-point for the optics, 27 empty bands) and 8.8 min (36 empty bands) on 4 vCPUs.", "Together these used 38 vCPU-minutes."]}}